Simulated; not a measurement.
{"formula": "C7H7LaN2O8", "space_group": "P-1", "property": "Bader charges", "method": {"name": "r²SCAN+rVV10, with Bader's analysis of the density", "program": "our DFT code", "known_error": "In our tests on over 100 crystals, our DFT code's and VASP's mean charges of an element differed by 0.01 e in the median, and by about 0.3 e at most, in perchlorates, where our DFT code's match a calculation with all the electrons."}, "notes": ["Sites are numbered by element in the order of the structure's list, and are given only where an element's atoms differ by 0.05 e or more.", "A Bader charge is not an oxidation state: in a salt it's usually smaller, and in an alloy it also counts how the atoms share the space.", "Our own script averages the atoms' charges, and gives any maximum of the density on a bond between two like atoms of a non-metal or metalloid to those atoms.", "The remaining notes are on the crystal's structure and ground state.", "The gap in r²SCAN+rVV10 is typically 20 to 30% too narrow, by our tests."], "structure": {"cell": {"a": 7.861, "b": 8.631, "c": 8.721, "alpha": 115.24, "beta": 99.72, "gamma": 97.32}, "sites": [["La", "2i", 0.1624, 0.4206, 0.1781], ["C", "2i", 0.0716, 0.9938, 0.07], ["C", "2i", 0.1127, 0.3463, 0.7526], ["C", "2i", 0.2298, 0.2216, 0.7465], ["C", "2i", 0.2436, 0.09, 0.5899], ["C", "2i", 0.4194, 0.1288, 0.8985], ["C", "2i", 0.4324, -0.0043, 0.7414], ["C", "2i", 0.4412, 0.5263, 0.5659], ["O", "2i", 0.0119, 0.3264, 0.6159], ["O", "2i", 0.0547, 0.8492, 0.0749], ["O", "2i", 0.078, 0.7057, 0.7104], ["O", "2i", 0.1172, 0.4672, 0.9031], ["O", "2i", 0.1921, 0.1275, 0.1672], ["O", "2i", 0.2851, 0.529, 0.5049], ["O", "2i", 0.2968, 0.7315, 0.2505], ["O", "2i", 0.4913, 0.4375, 0.2794], ["N", "2i", 0.3155, 0.2388, 0.9009], ["N", "2i", 0.3431, 0.9755, 0.588], ["H", "2i", 0.0229, 0.7182, 0.6084], ["H", "2i", 0.1614, 0.6338, 0.6626], ["H", "2i", 0.1728, 0.076, 0.4648], ["H", "2i", 0.2243, 0.7801, 0.187], ["H", "2i", 0.3213, 0.817, 0.3769], ["H", "2i", 0.4938, 0.1483, 0.0242], ["H", "2i", 0.4816, 0.0936, 0.2596]], "relaxed_in": "r²SCAN+rVV10", "starting_structure": "a measured one from the Crystallography Open Database"}, "values": {"mean_charges_e": {"La": 2.31, "C": 1.08, "O": -1.27, "N": -1.29, "H": 0.41}, "charges_of_unlike_sites_e": {"C1": 1.75, "C2": 1.75, "C3": 0.56, "C4": 0.57, "C5": 0.6, "C6": 0.58, "C7": 1.74, "H1": 0.63, "H2": 0.63, "H3": 0.11, "H4": 0.63, "H5": 0.63, "H6": 0.11, "H7": 0.12}, "mean_basin_volumes_Å3": {"La": 17.5, "C": 7.6, "O": 16.1, "N": 14.1, "H": 3.7}}, "ground_state": {"method": "r²SCAN+rVV10", "program": "our DFT code", "energy_above_hull_meV_per_atom": 149, "magnetic_order": "none"}, "run_times": {"this_property": ["Our DFT code, r²SCAN+rVV10 single point with Bader charges (50 atoms, 96 k-points): 48 s on 16 vCPUs (AMD EPYC)."]}}